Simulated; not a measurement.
{"formula": "Li2Pb3Br8", "space_group": "C2/m", "property": "orbital make-up of the electronic states", "method": {"name": "r²SCAN+rVV10, with Löwdin's projections of the states", "program": "our DFT code", "known_error": "In our tests on 61 crystals, our DFT code and VASP agreed within 0.05 eV on a centre and 1 point on a share nine times in ten, but another choice of orbitals often changes a share by 10 to 60% of itself, and typically moves a centre by 0.1 eV, or by 0.3 for an early metal's d and 0.7 for a metal's p."}, "notes": ["Our DFT code projects the states on free atoms' orbitals, made orthogonal by Löwdin's method, and our own script averages over energy, so counts and shares are approximate.", "A shell's centre is the mean energy of the middle 80% of its filled states, over all its element's atoms, and its marks are the means around their 10% and 90% points. Its count includes its share of the bonds, so a formally empty shell has one too.", "Energies are from the valence-band top, and states are counted down to −17 eV. A shell may have gaps between its marks, so its centre is a mean and needn't be a level. Weight in a distant band can pull a mark far out, and the centre too.", "The shares of the highest filled and the lowest empty state are means over any states that are degenerate with them. Those within 0.3 eV can differ, since a flatter band nearby can outweigh that state.", "The rest of the states lies in shells that aren't named, such as most elements' outer s, or in no orbital, as between the atoms. Most metals' empty p shells aren't projected on, so their neighbours' counts and shares take in part of that weight.", "These states are calculated without spin–orbit coupling, which would split Br 4p and Pb 6p.", "The remaining notes are on the crystal's structure and ground state.", "Without spin–orbit coupling, the gap in r²SCAN+rVV10 of a halide of Tl or Pb is typically about 10% too narrow.", "With spin–orbit coupling a gap in r²SCAN+rVV10 is usually too narrow, so it needn't be nearer the real one than the gap without."], "structure": {"cell": {"a": 13.804, "b": 8.755, "c": 7.46, "beta": 111.16}, "sites": [["Li", "4i", 0.336, 0, 0.8851], ["Pb", "2a", 0, 0, 0], ["Pb", "4h", 0, 0.2645, 0.5], ["Br", "4i", 0.1323, 0, 0.7496], ["Br", "4i", 0.3656, 0, 0.2431], ["Br", "8j", 0.1297, 0.2516, 0.2511]], "relaxed_in": "r²SCAN+rVV10", "starting_structure": "a calculated one from the Alexandria database"}, "values": {"filled_shells": {"Pb 6s": {"electrons_per_atom": 2.0, "centre_eV": -6.43, "lower_mark_eV": -7.6, "upper_mark_eV": -0.5}, "Pb 6p": {"electrons_per_atom": 1.4, "centre_eV": null, "lower_mark_eV": null, "upper_mark_eV": -1.8}, "Br 4p": {"electrons_per_atom": 5.5, "centre_eV": -1.7, "lower_mark_eV": -3.0, "upper_mark_eV": -0.6}}, "shares_within_0.3_eV_of_the_valence_band_top_percent": {"Br 4p": 82, "Pb 6s": 16, "Pb 6p": 1, "the rest": 1}, "shares_within_0.3_eV_of_the_conduction_band_bottom_percent": {"Pb 6p": 75, "Br 4p": 10, "the rest": 15}, "shares_of_the_highest_filled_state_percent": {"Br 4p": 83, "Pb 6s": 16}, "shares_of_the_lowest_empty_state_percent": {"Pb 6p": 75, "Br 4p": 5, "the rest": 20}}, "ground_state": {"method": "r²SCAN+rVV10", "program": "our DFT code", "energy_above_hull_meV_per_atom": 52, "magnetic_order": "none"}, "notes_on_the_results": {"notes": ["Part of Pb 6p lies far down, among the s bands, which pull its lower mark down to −13.9 eV, and can pull its centre too, which comes out at −3.75 eV, so neither is given as a value."]}, "run_times": {"this_property": ["Our DFT code, r²SCAN+rVV10 single point with density of states (13 atoms, 4×4×4 k-mesh, 8×8×8 k-mesh for the density of states): 19 s on 16 vCPUs (AMD EPYC)."]}}